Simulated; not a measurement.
{"formula": "UO2", "space_group": "Fm-3m", "property": "relaxed structure and ground state", "method": {"name": "rev-vdW-DF2", "program": "VASP 6.6.1", "in_general": "The crystal is relaxed with density functional theory in VASP, a plane-wave PAW code, using rev-vdW-DF2, a nonlocal van der Waals functional, with spin. DFT starts from a learned potential's guess (PET-MAD or PET-OMat) where that lies near the starting structure, and from the starting structure too where the guess goes far. A few collinear magnetic orders are tried wherever a moment survives, and the relaxation keeps the starting symmetry unless such an order lowers it. All this is at 0 K, for perfectly ordered crystals, without zero-point energy, spin–orbit coupling or a Hubbard U. VASP gives the energies, forces and stresses, and our own optimiser moves the atoms and the cell, with the stress corrected for the finite cutoff.", "caveats": ["The moments on uranium are the spins alone, without the orbital moment, which opposes the spin and is usually as large or larger. The real moments on uranium, and their order, may be quite different, or they may vanish.", "A partly filled f shell can have several states, which VASP didn't search, so this one may not be the lowest. We haven't tested this functional against measurements on such crystals.", "The ground state's runs didn't search the filling of the open d or f shell, so a state of lower energy, perhaps with a gap, may have been missed."]}, "notes": ["The moments on uranium are the spins alone, without the orbital moment, which opposes the spin and is usually as large or larger. The real moments on uranium, and their order, may be quite different, or they may vanish.", "Uranium has no stable isotope, so this crystal is radioactive.", "A partly filled f shell can have several states, which VASP didn't search, so this one may not be the lowest. We haven't tested this functional against measurements on such crystals."], "caution": "Some of these results are doubtful; see the notes after them.", "structure": {"cell": {"a": 5.397}, "sites": [["U", "4a", 0, 0, 0], ["O", "8c", 0.25, 0.25, 0.25]], "relaxed_in": "rev-vdW-DF2", "starting_structure": "a measured one from the Crystallography Open Database", "before_relaxation": {"space_group": "Fm-3m", "cell": {"a": 5.468}, "sites": [["U", "4a", 0, 0, 0], ["O", "8c", 0.25, 0.25, 0.25]]}}, "values": {"volume_Å3_per_atom": 13.1, "density_g_per_cm3": 11.41, "formation_energy_eV_per_atom": -3.443, "band_gap_eV": 0.0, "magnetic_order": "ferromagnetic", "net_spin_moment_μB_per_formula_unit": 2.0, "largest_atomic_spin_moment_μB": 1.68}, "measured": ["Measured at an unlisted temperature: a = 5.468 Å (Wyckoff, Crystal Structures, volume 1, 1963; COD 9009049). The relaxed volume is 3.9% smaller."], "notes_on_the_results": {"notes": ["Relaxed UO₂: space group Fm-3m, 3 atoms in the primitive cell, 13.10 Å³ per atom, 11.41 g/cm³", "Neighbours: U has 8 O at 2.34 Å [UO₈ cube]. O has 4 U at 2.34 Å. The shortest U–U distance is 3.82 Å.", "Formation energy: −3.443 eV per atom, from α-U (space group Cmcm) and O₂ molecules.", "Magnetism: ferromagnetic, with a net moment of 2.00 μB per formula unit (μ₀M = 0.593 T). The moments within atomic spheres, whose radii are about 0.4 of each atom's shortest bond and so grow with it, are U 1.68, O −0.04 μB.", "This is the lowest state found from 15 collinear starts. On the structure relaxed from parallel spins, rougher runs with fewer k-points give the states these energies in meV per U, by the share of U–U pairs that are opposed: parallel, 0; 1/4 at 3.82 Å and half at 5.40 Å, +51; 1/3 at 3.82 Å and 1/3 at 5.40 Å, +80; half at 3.82 Å and all at 5.40 Å, +112. With each relaxed and with the full k-points, the best other state of short period lies 109 meV per U higher. An order that turns over less often, as with two layers up and two down, or unevenly, as with one spin in four, lies closer to parallel spins, at +50 meV per U with the full k-points, but isn't counted as the best other state. At least one more order whose period is longer than the shortest in its direction lies closer too, and isn't counted either. The list leaves out further states, from +146 up.", "The fillings of the 5f orbitals in these states weren't compared, so some of the difference between them may not be a coupling of the spins. A test from parallel spins can end in the filling that they have here, and so can't rule that out.", "Band gap (rev-vdW-DF2): none, so it is a metal. The density of states at the Fermi level, averaged over about 0.1 eV, is 1.73 per eV per atom. Its spin polarisation is 100%, in favour of the majority spin. It is a half-metal: the minority spin has a gap of 3.97 eV, with the Fermi level 3.59 eV above the gap's lower edge. But rev-vdW-DF2 puts the filled 5f levels of uranium too high and the empty ones too low, which can close a gap, and makes what is said of the two spins unreliable. Such salts are usually insulators, so the real crystal may well have a gap."], "on_the_method": {"caveats": ["Band gap (rev-vdW-DF2): none, so it is a metal. The density of states at the Fermi level, averaged over about 0.1 eV, is 1.73 per eV per atom. Its spin polarisation is 100%, in favour of the majority spin. It is a half-metal: the minority spin has a gap of 3.97 eV, with the Fermi level 3.59 eV above the gap's lower edge. But rev-vdW-DF2 puts the filled 5f levels of uranium too high and the empty ones too low, which can close a gap, and makes what is said of the two spins unreliable. Such salts are usually insulators, so the real crystal may well have a gap."]}}, "run_times": {"this_calculation": ["VASP, rev-vdW-DF2 single point, 21 runs: from 13 s (3 atoms, 7×7×7 k-mesh, light settings) to 4.0 min (12 atoms, 432 k-points, spin-polarised) on 16 vCPUs, summing to 21 min.", "The learned potential PET-OMat, finite-difference Hessian to precondition DFT's relaxation, 5 runs: from 8 s (12 atoms) to 11 s (3 atoms) on 4 vCPUs (AMD EPYC), summing to 47 s.", "VASP, rev-vdW-DF2 relaxation, 5 runs (spin-polarised, 3 steps): from 1.7 min (3 atoms, 8×8×8 k-mesh) to 5.0 min (6 atoms, 784 k-points) on 16 vCPUs, summing to 16 min.", "VASP, rev-vdW-DF2 single point with band energies (3 atoms, 14×14×14 k-mesh, bands at 130 k-points, spin-polarised): 86 s on 16 vCPUs (AMD EPYC).", "Together these used 10 vCPU-hours."]}}